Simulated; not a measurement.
{"formula": "NaY(PO4)F", "space_group": "C2/m", "property": "phonon spectrum", "method": {"name": "harmonic phonons by finite displacements in r²SCAN", "program": "The DFT code for the forces and phonopy 4.13 for the interpolation, with our own scripts for the force constants and sums", "known_error": "In our tests of r²SCAN on insulators without moments, the highest optical frequency at Γ, without any longitudinal shift, was typically 1.3% from the measured one (91 crystals) and the entropy at 298 K 1.2% (62), with nine in ten within about 6 and 4%, but one soft polar mode was 30% too low."}, "notes": ["The force constants are from frozen waves at 6 distinct wavevectors, on a superlattice that is at least 11 Å across.", "The LO–TO splitting is from Born charges and ε∞ found by perturbation theory with r²SCAN.", "The optical frequencies at Γ are without the shift of the longitudinal modes.", "The sums over the modes are given whether or not the crystal survives to each temperature, and leave out anharmonicity and thermal expansion.", "An instability between the calculated wavevectors could be missed, as could a weak one to a uniform strain.", "The Debye temperature is that of a Debye spectrum with the same mean frequency, and can lie far from the usual one, which rests on the sound waves.", "The dispersion's lines are in the reciprocal axes of the conventional cell, and run from Γ up to the wave that doubles the primitive cell. A point with * is interpolated, which is least sure for the lowest branches, and can make a real mode imaginary. At ζ = 0 the longitudinal modes have their shift for that direction.", "Wavevectors q are in the reciprocal axes of the conventional cell.", "The remaining notes are on the crystal's structure and ground state.", "The gap in r²SCAN is typically 20 to 30% too narrow, by our tests."], "structure": {"cell": {"a": 8.916, "b": 6.936, "c": 6.472, "beta": 105.99}, "sites": [["Na", "4g", 0, 0.205, 0], ["Y", "4i", 0.2172, 0, 0.6175], ["P", "4i", 0.346, 0, 0.2233], ["O", "4i", 0.2411, 0, 0.992], ["O", "4i", 0.4821, 0, 0.7744], ["O", "8j", 0.1938, 0.3243, 0.6544], ["F", "4i", 0.0192, 0, 0.3096]], "relaxed_in": "r²SCAN", "starting_structure": "a calculated one from the Materials Project"}, "values": {"has_imaginary_modes": false, "highest_frequency_cm-1": 1177, "optical_frequencies_at_gamma_cm-1": [83, 104, 110, 115, 124, 146, 148, 155, 165, 165, 176, 181, 186, 204, 216, 221, 224, 233, 236, 241, 264, 292, 298, 301, 347, 371, 373, 393, 401, 456, 459, 546, 551, 568, 575, 615, 620, 984, 985, 998, 1021, 1046, 1065, 1069, 1085], "highest_longitudinal_frequency_at_gamma_cm-1": 1177, "frequencies_at_zone_boundary_cm-1": {"q = (0, 0, 1/2)": [57, 87, 91, 93, 106, 106, 127, 133, 138, 151, 154, 157, 169, 174, 185, 186, 188, 205, 216, 234, 235, 249, 259, 279, 295, 303, 323, 349, 368, 381, 389, 414, 440, 479, 557, 559, 566, 567, 615, 634, 986, 993, 995, 1019, 1056, 1064, 1068, 1165], "q = (1, 0, 0)": [68, 76, 78, 104, 110, 126, 127, 130, 145, 154, 165, 174, 179, 180, 202, 207, 212, 219, 224, 226, 228, 238, 248, 267, 284, 291, 296, 349, 369, 370, 398, 398, 448, 469, 548, 550, 576, 584, 610, 631, 981, 987, 993, 1030, 1062, 1072, 1085, 1136], "q = (1, 0, 1/2)": [69, 98, 106, 122, 126, 128, 133, 136, 138, 151, 162, 165, 177, 178, 179, 196, 210, 215, 216, 231, 236, 238, 260, 272, 295, 296, 315, 354, 366, 382, 383, 384, 445, 474, 546, 565, 568, 576, 619, 622, 983, 990, 993, 1028, 1040, 1062, 1102, 1148], "q = (1/2, 1/2, 0)": [75, 103, 108, 110, 110, 114, 133, 133, 141, 147, 162, 165, 168, 179, 191, 204, 208, 216, 222, 228, 236, 250, 258, 264, 280, 296, 305, 354, 369, 385, 401, 406, 454, 465, 546, 562, 568, 574, 613, 626, 986, 991, 1019, 1037, 1052, 1062, 1075, 1142], "q = (1/2, 1/2, 1/2)": [76, 94, 101, 116, 117, 124, 124, 140, 142, 146, 154, 169, 176, 180, 186, 195, 216, 219, 224, 234, 235, 250, 250, 273, 284, 299, 318, 359, 368, 378, 386, 405, 446, 472, 543, 561, 566, 578, 617, 623, 988, 989, 1011, 1012, 1049, 1060, 1117, 1132]}, "dispersion_cm-1": {"(ζ, 0, 0)": {"ζ = 0": [0, 0, 0, 83, 104, 115, 124, 136, 146, 148, 155, 165, 165, 176, 181, 186, 205, 216, 221, 233, 236, 241, 264, 286, 298, 301, 302, 347, 371, 393, 401, 426, 457, 459, 551, 562, 568, 575, 615, 620, 984, 986, 998, 1021, 1055, 1065, 1069, 1172], "ζ = 1/2*": [52, 71, 80, 102, 114, 119, 130, 142, 144, 153, 154, 159, 170, 180, 181, 195, 210, 213, 217, 222, 224, 239, 260, 281, 290, 292, 301, 351, 369, 381, 401, 415, 453, 466, 550, 552, 575, 580, 609, 628, 982, 986, 996, 1026, 1061, 1067, 1078, 1154], "ζ = 1": [68, 76, 78, 104, 110, 126, 127, 130, 145, 154, 165, 174, 179, 180, 202, 207, 212, 219, 224, 226, 228, 238, 248, 267, 284, 291, 296, 349, 369, 370, 398, 398, 448, 469, 548, 550, 576, 584, 610, 631, 981, 987, 993, 1030, 1062, 1072, 1085, 1136]}, "(0, ζ, 0)": {"ζ = 0": [0, 0, 0, 83, 104, 110, 116, 124, 146, 148, 158, 165, 165, 176, 181, 186, 204, 216, 224, 233, 236, 241, 262, 264, 292, 301, 347, 371, 373, 374, 393, 403, 456, 459, 546, 559, 568, 575, 615, 620, 985, 998, 1021, 1046, 1065, 1069, 1085, 1096], "ζ = 1/2*": [45, 82, 91, 107, 116, 126, 129, 139, 141, 143, 160, 166, 170, 196, 199, 201, 208, 222, 225, 229, 236, 238, 255, 277, 279, 294, 313, 352, 371, 381, 388, 403, 452, 463, 548, 560, 562, 581, 616, 630, 985, 991, 1016, 1052, 1053, 1071, 1088, 1109], "ζ = 1": [68, 76, 78, 104, 110, 126, 127, 130, 145, 154, 165, 174, 179, 180, 202, 207, 212, 219, 224, 226, 228, 238, 248, 267, 284, 291, 296, 349, 369, 370, 398, 398, 448, 469, 548, 550, 576, 584, 610, 631, 981, 987, 993, 1030, 1062, 1072, 1085, 1136]}, "(0, 0, ζ)": {"ζ = 0": [0, 0, 0, 83, 104, 115, 117, 124, 146, 148, 155, 165, 176, 181, 186, 187, 210, 216, 221, 224, 233, 241, 250, 264, 298, 301, 347, 349, 371, 393, 401, 402, 456, 459, 551, 552, 568, 575, 620, 635, 984, 986, 998, 1021, 1060, 1065, 1069, 1165], "ζ = 1/4*": [43, 56, 81, 88, 91, 116, 119, 127, 137, 151, 156, 158, 167, 179, 185, 193, 200, 213, 216, 228, 231, 248, 257, 269, 296, 302, 337, 349, 370, 385, 395, 409, 445, 472, 554, 554, 568, 571, 618, 635, 985, 988, 998, 1020, 1058, 1066, 1067, 1165], "ζ = 1/2": [57, 87, 91, 93, 106, 106, 127, 133, 138, 151, 154, 157, 169, 174, 185, 186, 188, 205, 216, 234, 235, 249, 259, 279, 295, 303, 323, 349, 368, 381, 389, 414, 440, 479, 557, 559, 566, 567, 615, 634, 986, 993, 995, 1019, 1056, 1064, 1068, 1165]}}, "density_of_states": {"bin_width_cm-1": 100, "percent_of_modes": [6, 27, 21, 11, 6, 8, 4, 0, 0, 5, 9, 3]}, "mean_frequency_cm-1": 409, "mean_frequency_by_element_cm-1": {"Na": 150, "Y": 199, "P": 656, "O": 498, "F": 278}, "debye_temperature_of_the_mean_frequency_K": 785, "widest_gap_cm-1": 344, "branch_groups": [{"branches": 32, "range_cm-1": [0, 426], "kinetic_energy_percent": {"O": 38, "Na": 19, "Y": 18, "F": 18}}, {"branches": 2, "range_cm-1": [440, 479], "kinetic_energy_percent": {"O": 92}}, {"branches": 4, "range_cm-1": [540, 584], "kinetic_energy_percent": {"O": 72, "P": 26}}, {"branches": 2, "range_cm-1": [608, 637], "kinetic_energy_percent": {"O": 72, "P": 26}}, {"branches": 8, "range_cm-1": [981, 1177], "kinetic_energy_percent": {"O": 69, "P": 31}}], "zero_point_energy_meV_per_atom": 76.1, "vibrational_free_energy_meV_per_atom": {"50 K": 76, "100 K": 74, "200 K": 65, "298 K": 48, "600 K": -39, "1000 K": -207}, "vibrational_entropy_J_per_K_mol_atoms": {"50 K": 1.2, "100 K": 5.2, "200 K": 13.3, "298 K": 19.9, "600 K": 34.2, "1000 K": 46.1}, "isochoric_heat_capacity_J_per_K_mol_atoms": {"50 K": 3.1, "100 K": 8.6, "200 K": 14.9, "298 K": 18.1, "600 K": 22.3, "1000 K": 23.9}, "isochoric_specific_heat_at_298_K_J_per_g_K": 0.641, "mean_on_site_force_constant_N_per_m": {"Na": 36, "Y": 250, "P": 1036, "O": 337, "F": 100}, "rms_displacement_along_one_axis_at_298_K_Å": {"Na": 0.149, "Y": 0.066, "P": 0.065, "O": 0.098, "F": 0.103}, "rms_displacement_along_one_axis_at_0_K_Å": {"Na": 0.075, "Y": 0.034, "P": 0.039, "O": 0.06, "F": 0.063}, "rms_displacement_by_axis_at_298_K_Å": {"Na": {"a": 0.18, "b": 0.11, "c": 0.133}, "Y": {"a": 0.067, "b": 0.064, "c": 0.066}, "P": {"a": 0.066, "b": 0.067, "c": 0.06}, "O": {"a": 0.096, "b": 0.103, "c": 0.088}, "F": {"a": 0.079, "b": 0.133, "c": 0.089}}}, "ground_state": {"method": "r²SCAN", "program": "dft", "energy_above_hull_meV_per_atom": 2, "magnetic_order": "none"}, "notes_on_the_results": {"notes": ["The zone's boundary is listed only where a wave doubles the cell. The softest mode there has 52% of its kinetic energy on O, 22% on Y and 20% on Na. O moves furthest."]}, "run_times": {"this_property": ["r²SCAN single point, 31 runs (16 atoms, 4×4×4 k-mesh): 12 to 23 s each on 4 vCPUs (AMD EPYC), summing to 9.2 min.", "r²SCAN single point, 93 runs (32 atoms, 32 k-points): 6 to 17 s each on 16 vCPUs (AMD EPYC), summing to 18 min.", "r²SCAN DFPT permittivity and Born charges with their ground state (16 atoms, 48 k-points, further k-points of its own for the field's response): 14 s on 4 vCPUs (Intel Xeon 6975P-C).", "phonopy, phonon spectrum and thermal properties from given force constants (16 atoms): 6 s on 4 vCPUs (AMD EPYC).", "phonopy, phonon density of states from given force constants (16 atoms): 4 s on 4 vCPUs (AMD EPYC).", "phonopy, phonon dispersion from given force constants (16 atoms): 2 s on 4 vCPUs (AMD EPYC).", "Together these used 5.6 vCPU-hours."]}}